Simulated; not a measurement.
{"formula": "Rb2CuAs", "space_group": "Cmcm", "property": "relaxed structure and formation energy", "method": {"name": "r²SCAN+rVV10", "program": "dft"}, "notes": ["A learned potential took the relaxation's first steps, and DFT finished it. No distortion of lower symmetry was looked for, except any that an order of spins or orbitals brings, so the crystal may be unstable against one.", "The hull is built from a list of measured and predicted phases of these elements, in the same method. Most of those were relaxed by a learned potential and then loosely by DFT, which in a few left the potential's cell as it was.", "In our tests the cohesive energies of 22 transition metals missed by 0.4 eV per atom on average, and a compound carries its elements' errors in proportion.", "The formation energy is relative to bcc Rb, fcc Cu and grey As.", "Our list of phases has no other structure of this formula, so none was compared.", "The gap in r²SCAN+rVV10 is typically 20 to 30% too narrow, by our tests."], "values": {"formation_energy_eV_per_atom": -0.415, "energy_above_hull_meV_per_atom": 0, "cohesive_energy_eV_per_atom": 2.63, "band_gap_eV": 1.37, "gap_is_direct": true, "least_direct_gap_eV": 1.37, "density_g_per_cm3": 4.25, "volume_Å3_per_atom": 30.19, "magnetic_order": "none", "dimensions_of_bonding": 3, "is_polar": false, "nearest_neighbours_Å": {"Cu–As": 2.32, "Rb–Rb": 3.51}, "neighbours": {"Rb": "7 Rb at 3.51 to 4.18 Å, 4 As (1 at 3.53, 2 at 3.62 and 1 at 3.64 Å) and 4 Cu (2 at 3.54 and 2 at 3.96 Å)", "Cu": "2 As at 2.32 Å (180° apart), 2 Cu at 3.03 Å and 8 Rb (4 at 3.54 and 4 at 3.96 Å)", "As": "2 Cu at 2.32 Å (81° apart) and 8 Rb (2 at 3.53, 4 at 3.62 and 2 at 3.64 Å)"}, "lowest_mixture_of_other_formulas": [{"formula": "Rb5CuAs2", "space_group": "R-3m", "share_of_atoms": 0.5, "formation_energy_eV_per_atom": -0.429, "structure_is_from": "Alexandria"}, {"formula": "Rb3Cu3As2", "space_group": "R-3m", "share_of_atoms": 0.5, "formation_energy_eV_per_atom": -0.352, "structure_is_by_analogy": true}], "energy_above_that_mixture_meV_per_atom": -25}, "structure": {"cell": {"a": 10.462, "b": 7.623, "c": 6.056}, "sites": [["Rb", "8g", 0.1676, 0.3508, 0.25], ["Cu", "4a", 0, 0, 0], ["As", "4c", 0, 0.7693, 0.25]], "relaxed_in": "r²SCAN+rVV10", "before_relaxation": {"source": "a calculated one, made by putting other elements into a structure from the Materials Project or the Crystallography Open Database and relaxing it with the learned potential PET-OMat", "space_group": "Cmcm", "cell": {"a": 10.697, "b": 7.761, "c": 6.193}, "sites": [["Rb", "8g", 0.168, 0.3478, 0.25], ["Cu", "4a", 0, 0, 0], ["As", "4c", 0, 0.7708, 0.25]]}}, "notes_on_the_results": {"notes": ["The relaxed crystal is itself among the listed phases, one built by analogy with a form of K₂CuAs.", "No moments survive from a start with parallel spins.", "The band gap is direct, at Γ."], "on_the_method": {"known_error": "On compounds with a large volume per atom in our tests, it missed measured formation enthalpies by 0.06 eV per atom and volumes by 1.7% on average. Its competing phases and elements may have used any of our builds. Put on one zero, their energies agreed within 0.13 meV per atom in nine of ten, but about one magnetic run in fifty ended in another state."}}, "run_times": {"relaxation_and_ground_state": ["The learned potential PET-MAD, first guess at the structure, which DFT may not use (8 atoms): 10 s on 4 vCPUs (AMD EPYC).", "r²SCAN+rVV10 single point, 2 runs (8 atoms): 16 s (36 k-points, spin-polarised) and 19 s (150 k-points) on 4 vCPUs (Intel Xeon).", "r²SCAN+rVV10 relaxation (8 atoms, 36 k-points, 6 steps): 29 s on 4 vCPUs (Intel Xeon).", "r²SCAN+rVV10 single point with band energies, 2 runs (8 atoms, 36 k-points): 10 s (bands at 4 k-points) and 22 s (bands at 70 k-points) on 4 vCPUs (Intel Xeon).", "Together these used 7.1 vCPU-minutes."]}}